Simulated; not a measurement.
{"material": "amorphous Ge₁₉As₁₀Te₇₁", "family": "selector and phase-change alloys", "design": {"base": "Te", "second": "Ge", "second_percent": 19, "third": "As", "third_percent": 10, "fourth": null, "fourth_percent": 0}, "nominal_atomic_percent": {"As": 10.0, "Ge": 19.0, "Te": 71.0}, "method": "One cell of this glass, which learned potentials quenched from the melt and DFT then relaxed. One cell's values scatter about the glass's. The melts were cooled under a load, which was chosen to bring six trial glasses near their measured densities. So fast a quench leaves more disorder than a real glass has, and the composition may really crystallise or unmix. VASP then calculated the cells in r²SCAN+rVV10 at one k-point, without spin. A cell counts as relaxed if no force is over 0.15 eV/Å. A learned potential proposes how the ions follow a strain or a field, and directions in which it slides are pinned. That can leave one cell's modulus a fifth too high. The moduli are Voigt's averages, an upper bound. Neighbours are counted within 0.4 Å of the sum of their covalent radii but not across four-membered rings, and their means are over the atoms. The mean bond length averages each kind of bond's median. The formation energy is from the elements' crystals and molecules, whose runs had their own cutoff and k-meshes, with no correction. The electrons' responses are plain r²SCAN's. The spectrum is of independent electrons on a finer mesh, with the empty bands raised by HSE06's shift. Tauc's line is fitted where α is 100,000 to 400,000 per cm. The index is at 1550 nm, from that spectrum alone. The index leaves out the defects' absorption, below the Tauc gap or under 0.25 eV in r²SCAN. A nearly gapless cell's index can be a fifth from the others'.", "check_against_measurements": {"summary": "Against measurements on chalcogenide films and glasses, this method's mean error, and its root-mean-square error in a change, were: density 3% low and 4% (32 cases, and 1 with no value); Young's modulus 14% low and 20% (32 cases); index 7% high and 11% (18 cases); dielectric constant κ 4% high and 24% (8 cases, and 2 with no value); Tauc gap 22% low and 29% (27 cases). Over amorphous materials of all sorts, they were 1% high and 2% for 50 bond lengths, and 1% high and 13% for 53 coordination numbers. Between like materials the Tauc gap did no better than predicting no change. There were too few cases to judge dielectric constant κ. No formation energy or thermal conductivity was compared.", "properties": {"density": {"bar": "met", "least_change_taken_as_resolved": "10%"}, "Young's modulus": {"bar": "missed, with an error in a change of 20%, against a bar of 13% and 44% for predicting no change", "least_change_taken_as_resolved": "22%"}, "refractive index": {"bar": "missed, with an error in a change of 11%, against a bar of 3.5% and 22% for predicting no change", "least_change_taken_as_resolved": "13%"}, "mean bond length": {"bar": "missed, with an error in a change of 2.7% among films, against a bar of 2% and 22% for predicting no change", "least_change_taken_as_resolved": "4%"}, "mean coordination number": {"bar": "missed, with an error in a change of 13% (15% among films), against a bar of 10% and 69% for predicting no change", "least_change_taken_as_resolved": "17%"}}, "failed": {"Tauc gap, between like materials": "an error in a change of 29%, against a bar of 9% and 24% for predicting no change"}}, "atoms_in_the_cell": {"As": 10, "Ge": 19, "Te": 71}, "density_g_per_cm3": 5.462, "youngs_modulus_gpa": 20.66, "mean_coordination": 2.54, "mean_bond_length_angstrom": 2.686, "formation_energy_ev_per_atom": 0.076, "refractive_index": 4.501, "tauc_gap_ev": 0.605, "bulk_modulus_gpa": 16.539, "shear_modulus_gpa": 7.997, "electronic_dielectric_constant": 16.133, "hse06_gap_between_levels_at_gamma_ev": 0.717, "failures": [], "structure_from_the_learned_potential": {"cubic_cell_side_angstrom": 15.001, "positions_angstrom": {"As": [[6.585, 11.547, 8.379], [9.864, 6.3, 7.099], [1.188, 9.565, 12.082], [8.27, 10.622, 1.663], [8.736, 14.125, 1.104], [11.816, 5.436, 2.843], [0.522, 12.813, 0.903], [10.234, 14.809, 12.075], [11.043, 10.056, 8.566], [3.337, 8.601, 6.282]], "Ge": [[3.339, 4.629, 6.117], [0.61, 13.088, 10.213], [14.332, 10.918, 13.008], [2.336, 4.874, 11.161], [4.137, 11.773, 11.625], [13.77, 4.162, 10.169], [14.617, 14.068, 6.192], [10.907, 2.189, 0.47], [2.716, 14.521, 3.156], [7.817, 2.79, 5.978], [14.169, 0.712, 2.295], [4.572, 7.883, 2.832], [6.514, 3.454, 8.021], [14.788, 7.437, 12.224], [4.85, 6.607, 6.38], [11.041, 5.913, 11.343], [3.753, 10.338, 0.151], [11.646, 8.724, 5.004], [5.262, 13.096, 5.38]], "Te": [[6.264, 10.75, 5.748], [6.606, 6.053, 8.284], [9.777, 10.036, 6.248], [8.799, 0.368, 6.261], [12.398, 6.652, 6.38], [1.991, 8.428, 0.264], [12.09, 14.228, 3.191], [5.018, 10.418, 2.444], [7.068, 2.251, 10.315], [6.158, 2.372, 3.97], [5.406, 0.398, 13.642], [2.784, 12.636, 14.535], [5.376, 9.838, 13.146], [3.372, 3.778, 3.64], [3.98, 2.88, 7.934], [6.844, 9.228, 9.626], [13.533, 11.674, 6.802], [9.025, 1.445, 13.707], [14.08, 6.571, 2.101], [14.474, 13.476, 12.544], [8.483, 7.671, 13.582], [12.047, 10.036, 12.095], [2.288, 7.823, 4.033], [6.265, 14.695, 7.172], [9.947, 1.491, 2.813], [8.842, 12.253, 11.819], [2.651, 0.836, 5.378], [7.322, 12.227, 14.747], [5.067, 6.824, 12.123], [12.564, 3.41, 7.976], [6.439, 6.881, 4.354], [3.087, 7.186, 10.101], [4.483, 2.128, 0.594], [2.892, 13.281, 6.538], [13.996, 14.548, 8.801], [12.372, 0.615, 5.67], [0.809, 5.152, 6.392], [9.555, 8.403, 9.988], [7.362, 6.802, 0.892], [6.334, 13.321, 11.027], [9.485, 0.778, 9.781], [11.105, 13.245, 0.231], [13.91, 2.739, 4.06], [4.118, 10.731, 9.045], [1.036, 2.942, 9.961], [1.214, 7.658, 7.567], [1.001, 5.43, 13.34], [8.549, 5.208, 12.323], [3.053, 14.372, 10.007], [14.363, 10.471, 0.604], [1.266, 12.374, 3.366], [13.763, 10.144, 4.487], [5.238, 13.864, 2.874], [13.838, 6.794, 9.866], [8.514, 12.668, 3.327], [12.257, 3.641, 12.15], [10.22, 4.479, 9.026], [10.011, 12.473, 9.138], [4.404, 6.714, 0.484], [9.81, 4.335, 5.308], [7.955, 3.574, 2.103], [10.465, 7.758, 2.84], [3.014, 0.985, 12.241], [12.571, 7.81, 13.659], [0.651, 4.25, 2.192], [10.592, 4.803, 0.503], [10.863, 10.582, 1.085], [0.482, 10.486, 9.657], [1.895, 1.037, 1.2], [4.661, 4.012, 11.933], [13.333, 1.536, 14.936]]}}, "structure_relaxed_by_dft": {"cubic_cell_side_angstrom": 15.039, "positions_angstrom": {"As": [[6.691, 11.58, 8.394], [9.817, 6.368, 7.224], [1.205, 9.706, 11.96], [8.355, 10.628, 1.782], [8.978, 14.08, 1.074], [11.839, 5.347, 2.776], [0.525, 12.895, 0.92], [10.309, 14.89, 12.172], [11.131, 10.113, 8.517], [3.295, 8.563, 6.303]], "Ge": [[3.351, 4.62, 6.088], [0.567, 13.178, 10.156], [14.411, 11.04, 12.975], [2.331, 4.92, 11.181], [4.212, 11.866, 11.62], [13.762, 4.244, 10.291], [14.608, 14.212, 6.128], [10.885, 2.107, 0.519], [2.742, 14.554, 3.166], [7.756, 2.88, 6.114], [14.251, 0.688, 2.332], [4.564, 7.924, 2.833], [6.479, 3.528, 8.153], [14.839, 7.578, 12.21], [4.858, 6.603, 6.364], [10.931, 5.813, 11.386], [3.786, 10.478, 0.156], [11.682, 8.666, 4.984], [5.278, 13.091, 5.38]], "Te": [[6.316, 10.756, 5.789], [6.613, 6.121, 8.32], [9.845, 10.061, 6.2], [8.732, 0.428, 6.375], [12.376, 6.671, 6.479], [2.014, 8.577, 0.251], [12.156, 14.285, 3.266], [5.025, 10.454, 2.48], [7.086, 2.377, 10.465], [6.122, 2.285, 4.083], [5.415, 0.304, 13.592], [2.782, 12.774, 14.56], [5.39, 9.898, 13.201], [3.476, 3.669, 3.633], [3.944, 2.97, 8.006], [7.003, 9.28, 9.681], [13.562, 11.759, 6.676], [8.977, 1.437, 13.771], [14.078, 6.478, 1.926], [14.527, 13.595, 12.515], [8.582, 7.722, 13.614], [12.1, 10.107, 12.189], [2.273, 7.774, 4.037], [6.245, 14.696, 7.226], [9.972, 1.395, 2.868], [8.907, 12.231, 11.843], [2.702, 0.774, 5.438], [7.492, 12.184, 14.829], [4.962, 6.874, 12.273], [12.564, 3.372, 8.127], [6.455, 6.93, 4.347], [3.089, 7.217, 10.076], [4.436, 2.104, 0.42], [2.878, 13.183, 6.463], [13.953, 14.598, 8.747], [12.39, 0.783, 5.685], [0.794, 5.078, 6.334], [9.717, 8.392, 9.95], [7.298, 6.899, 0.8], [6.47, 13.369, 11.042], [9.53, 0.82, 9.929], [11.37, 13.114, 0.354], [13.977, 2.8, 4.012], [4.249, 10.73, 9.106], [0.961, 2.972, 10.054], [1.211, 7.541, 7.612], [0.995, 5.554, 13.346], [8.385, 5.296, 12.232], [2.985, 14.456, 9.892], [14.551, 10.49, 0.524], [1.295, 12.378, 3.37], [13.902, 9.973, 4.555], [5.277, 13.901, 2.863], [13.777, 6.885, 9.908], [8.629, 12.754, 3.346], [12.329, 3.674, 12.313], [10.158, 4.42, 9.026], [9.992, 12.47, 9.132], [4.356, 6.694, 0.49], [9.55, 4.544, 5.268], [7.872, 3.433, 2.18], [10.421, 7.652, 2.861], [3.037, 0.969, 12.165], [12.742, 7.94, 13.799], [0.684, 4.201, 2.069], [10.515, 4.714, 0.513], [10.959, 10.431, 1.227], [0.393, 10.57, 9.572], [1.902, 1.049, 1.215], [4.653, 4.031, 11.963], [13.288, 1.41, 14.997]]}}, "run_times": ["melt and quench on a learned NEP in LAMMPS, and an anneal on PET-MAD-S 1.6, 6 runs (100 atoms): 865 to 895 s each on 4 vCPUs (AMD EPYC).", "r²SCAN+rVV10 relaxation in VASP, 6 runs (100 atoms): 563 to 1,686 s each on 16 vCPUs (AMD EPYC, Intel Xeon).", "r²SCAN response to a field in VASP, 2 runs (100 atoms): 2,148 to 2,879 s each on 16 vCPUs (AMD EPYC, Intel Xeon).", "r²SCAN+rVV10 force constants in VASP, 2 runs (100 atoms): 689 to 979 s each on 16 vCPUs (AMD EPYC, Intel Xeon).", "r²SCAN+rVV10 elastic constants in VASP, 6 runs (100 atoms): 742 to 2,289 s each on 16 vCPUs (AMD EPYC, Intel Xeon).", "HSE06 levels in VASP, 4 runs (100 atoms): 165 to 339 s each on 16 vCPUs (AMD EPYC, Intel Xeon).", "r²SCAN optical spectrum in VASP, 4 runs (100 atoms): 483 to 895 s each on 16 vCPUs (AMD EPYC).", "r²SCAN response to a field in VASP, with no result, 2 runs: 88 to 146 s each on 16 vCPUs (AMD EPYC)."]}